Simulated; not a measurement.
{"formula": "NbVW", "space_group": "P4/nmm", "property": "Bader charges", "method": {"name": "r²SCAN, with Bader's analysis of the density", "program": "our DFT code", "known_error": "In our tests on over 100 crystals, our DFT code's and VASP's mean charges of an element differed by 0.01 e in the median, and by about 0.3 e at most, in perchlorates, where our DFT code's match a calculation with all the electrons."}, "notes": ["A Bader charge is not an oxidation state: in a salt it's usually smaller, and in an alloy it also counts how the atoms share the space.", "Our own script averages the atoms' charges, and gives any maximum of the density on a bond between two like atoms of a non-metal or metalloid to those atoms.", "Electrons between the atoms, as in an electride, count as an atom's unless the density has a maximum there.", "The values leave out spin–orbit coupling."], "caution": "The crystal's structure or ground state is in some doubt; see the notes after the results.", "structure": {"origin_choice": 2, "cell": {"a": 3.158, "c": 9.433}, "sites": [["Nb", "2c", 0.25, 0.25, 0.0927], ["V", "2c", 0.25, 0.25, 0.42], ["W", "2c", 0.25, 0.25, 0.734]], "relaxed_in": "r²SCAN", "starting_structure": "a calculated one from the Alexandria database"}, "values": {"mean_charges_e": {"Nb": 0.34, "V": 0.56, "W": -0.9}, "mean_basin_volumes_Å3": {"Nb": 15.5, "V": 11.7, "W": 19.8}}, "ground_state": {"method": "r²SCAN", "program": "our DFT code", "energy_above_hull_meV_per_atom": 79, "magnetic_order": "none"}, "notes_on_the_results": {"notes": ["The remaining notes are on the crystal's structure and ground state.", "Another structure of this formula, one built by analogy with a form of NbVCr, in space group Imma, lies 66 meV per atom below the crystal."]}, "run_times": {"this_property": ["Our DFT code, r²SCAN single point with Bader charges (6 atoms, 968 k-points): 28 s on 4 vCPUs (Intel Xeon)."]}}